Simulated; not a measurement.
{"formula": "CaPb2Br6", "space_group": "R-3m", "property": "effective masses", "method": {"name": "r²SCAN+rVV10 without spin–orbit coupling or phonons, as the bare bands' conductivity masses, averaged over each edge's carriers at 300 K", "program": "The DFT code and BoltzTraP2 26.3.1", "known_error": "Without spin–orbit coupling, masses in compounds of Tl, Pb, Bi, Po or At can be far off, and in our tests on two lead chalcogenides were about four times the measured ones or more."}, "notes": ["A carrier's mass is the harmonic mean over directions.", "The distance to the next band is the least at one k-point, among the states within 0.1 eV of the edge.", "Spin–orbit coupling on its heavy atoms can change the masses markedly.", "The remaining notes are on the crystal's structure and ground state.", "Without spin–orbit coupling, the gap in r²SCAN+rVV10 of a halide of Tl or Pb is typically about 10% too narrow.", "With spin–orbit coupling a gap in r²SCAN+rVV10 is usually too narrow, so it needn't be nearer the real one than the gap without."], "values": {"electron_mass_mₑ": 0.49, "electron_masses_by_direction_mₑ": {"in the ab plane": 0.33, "along c": 8.8}, "electron_density_of_states_mass_mₑ": 0.63, "effective_density_of_conduction_states_at_300_K_per_cm3": 1.3e+19, "conduction_bottom_at": "Γ", "distance_to_the_next_conduction_band_eV": 0.13, "hole_mass_mₑ": 2.7, "hole_masses_by_direction_mₑ": {"in the ab plane": 2.4, "along c": 3.6}, "hole_density_of_states_mass_mₑ": 3.7, "effective_density_of_valence_states_at_300_K_per_cm3": 1.8e+20, "valence_top_at": "Γ", "distance_to_the_next_valence_band_eV": 0.08}, "structure": {"cell": {"a": 4.336, "c": 56.617}, "sites": [["Ca", "3a", 0, 0, 0], ["Pb", "6c", 0, 0, 0.4435], ["Br", "6c", 0, 0, 0.0799], ["Br", "6c", 0, 0, 0.1929], ["Br", "6c", 0, 0, 0.3068]], "relaxed_in": "r²SCAN+rVV10", "starting_structure": "a calculated one, made by putting other elements into a structure from the Materials Project or the Crystallography Open Database and relaxing it with the learned potential PET-OMat"}, "ground_state": {"method": "r²SCAN+rVV10", "program": "dft", "energy_above_hull_meV_per_atom": 31, "magnetic_order": "none"}, "notes_on_the_results": {"notes": ["The remaining notes are on the crystal's structure and ground state.", "Another structure of this formula, one from Alexandria in space group C2/m, lies 18 meV per atom below the crystal."]}, "run_times": {"this_property": ["r²SCAN+rVV10 single point with band energies, 2 runs (9 atoms, 49 k-points): 12 s (bands at 28 k-points) and 18 s (bands at 40 k-points) on 4 vCPUs (Intel Xeon).", "r²SCAN+rVV10 single point with band energies, 4 runs (9 atoms, 49 k-points): from 5 s (bands at 157 k-points) to 15 s (bands at 320 k-points) on 16 vCPUs, summing to 31 s.", "BoltzTraP2, band interpolation and Boltzmann transport (9 atoms, 4 bands, 457 irreducible k-points): 11 s on 4 vCPUs (Intel Xeon).", "Together these used 11 vCPU-minutes."]}}